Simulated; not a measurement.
{"formula": "SmPtSn", "space_group": "P-62m", "property": "optical response and colour of a metal", "method": {"name": "r²SCAN", "program": "our DFT code", "known_error": "In our tests on 21 metals, its reflectance near 633 nm missed the measured one by 4 percentage points in the median, but by 19 to 28 in copper, TiN and AuAl₂, and in an earlier test by 38 in VN."}, "notes": ["The spectrum is that of independent particles, without local fields or spin–orbit coupling. The free electrons' damping isn't calculated, but taken as 0.1 eV. The transitions between bands are smeared by 0.1 eV, and their lifetimes, which would smooth peaks and dips, are left out.", "A reflectance is a flat surface's at normal incidence, and the colour is that of its mirror reflection in daylight. They and ε are means over polarisations. The film is free-standing and has that mean ε, and the sunlight is AM1.5G. The sphere is far smaller than the wavelength, and a value for a range is a mean over photon energy. The dip is the lowest clear local minimum from 390 to 750 nm, and its place is only rough.", "The 4f electrons of Sm are held in the core, so every transition from or to them is missing.", "The lowest plasmon is taken as the first energy at which ε₁ rises through zero with an ε₂ under 2, or under 5 if that zero is sharp. The strongest peak of energy loss can lie far higher. Over 8 eV ε₁ often grazes zero, so the plasmon can be many eV wide, and another zero could have counted. Its energy hasn't been tested against measurement.", "The remaining notes are on the crystal's structure and ground state.", "Sm is calculated as trivalent, with its 4f electrons held in the core, so their moment and levels are left out. Its PAW file is pslibrary's, regenerated with an added f projector that was set by agreement with VASP.", "The ground state's values with spin–orbit coupling are our DFT code's without it, plus the changes that VASP finds in r²SCAN, since our DFT code can't add it with our PAW files that hold 4f electrons in the core."], "structure": {"cell": {"a": 7.547, "c": 4.083}, "sites": [["Sm", "3f", 0.4083, 0, 0], ["Pt", "1a", 0, 0, 0], ["Pt", "2d", "1/3", "2/3", 0.5], ["Sn", "3g", 0.7449, 0, 0.5]], "relaxed_in": "r²SCAN", "starting_structure": "a calculated one from the Materials Project"}, "values": {"unscreened_plasma_energy_of_free_electrons_eV": 2.68, "least_unscreened_plasma_energy_over_polarisations_eV": 2.12, "polarisation_of_plasmon_and_onset": "along c", "lowest_plasmon_eV": 13.97, "interband_onset_eV": null, "reflectance_percent": {"450 nm": 46, "550 nm": 52, "633 nm": 51, "650 nm": 53}, "permittivity_at_633_nm": {"ε1": 4.7, "ε2": 20}, "dip_in_reflectance": {"wavelength_nm": 480, "reflectance_percent": 42}, "interband_ε2": {"0.5 eV": 10, "0.75 eV": 11, "1 eV": 16, "1.25 eV": 26, "1.5 eV": 27, "2 eV": 20, "3 eV": 18, "5 eV": 9.2}, "colour_CIELAB": {"L*": 76, "a*": 1, "b*": 5, "C*": 5}, "sunlight_absorbed_by_an_opaque_piece_percent": 48, "daylight_through_a_10_nm_film_percent": 23, "width_of_hyperbolic_range_eV": 0.0, "absorption_of_a_small_sphere_in_water_um2_per_um3": {"400 to 700 nm": 12, "700 to 1350 nm": 3.1}, "mean_interband_ε2_from_800_to_2500_nm": 18}, "ground_state": {"method": "r²SCAN", "program": "our DFT code", "energy_above_hull_meV_per_atom": 0, "magnetic_order_without_4f_moments": "none"}, "notes_on_the_results": {"notes": ["The free electrons' plasma energy is 2.68 eV (2.1 across c and 3.5 along c). The plasmon is given for light polarised along c, where the crystal conducts best. That polarisation's ε₁ first rises through zero at 0.60 eV, but with an ε₂ of 13 that is too damped to count as a plasmon. The lowest zero that is sharp, or has little loss, is the plasmon at 13.97 eV.", "Up to 8 eV, the mean ε₂ of the transitions between bands has local peaks of 32 at 1.7 eV and 21 at 3.2 eV. For light polarised along c, the ε₂ of the transitions between bands is already over 1 at 0.3 eV, the lowest energy that is looked at, so no onset is given. A clear window, in which it stays under 1 just above the plasmon, is looked for only where the plasmon lies under 5 eV.", "At 633 nm, depending on the polarisation, it reflects 52% across c and 49% along c, a contrast of 3 points.", "Between 0.5 and 5 eV, a small sphere of it in water absorbs with its most prominent peak at 2.48 eV, where its cross-section for each volume is 14 μm² per μm³ and ε is 2.5 + 16i for the polarisation that absorbs most. By 5 eV that cross-section has risen further, to 55. The sphere's plasmon needs ε₁ near −3.5 and a small ε₂.", "From 4.02 eV to 4.52 eV, ε₁ is negative for one polarisation and positive for another, and that is the widest of several such stretches. But to count as hyperbolic it has to be larger in size than ε₂ in both, and no such range is 0.05 eV wide. Within that stretch it comes nearest at 4.12 eV, where ε is −3.9 + 12i across c and 0.80 + 11i along c."]}, "run_times": {"this_property": ["Our DFT code, r²SCAN single point with independent-particle optics (9 atoms, 396 k-points, 87 empty bands): 35 min on 4 vCPUs (AMD EPYC)."]}}